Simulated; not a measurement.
{"formula": "InGa7Sb8", "space_group": "F-43m", "property": "a calculation that gave no result", "of": {"calculation": "band gap's change with temperature"}, "method": {"name": "the non-adiabatic theory of Allen, Heine and Cardona, with r²SCAN's electrons and harmonic phonons from displaced atoms in a supercell", "program": "dft"}, "notes": ["The remaining notes are on the crystal's structure and ground state.", "With spin–orbit coupling a gap in r²SCAN+rVV10 is usually too narrow, so it needn't be nearer the real one than the gap without."], "caution": "The crystal's structure or ground state is in some doubt; see the notes after the results.", "structure": {"cell": {"a": 12.317}, "sites": [["In", "4a", 0, 0, 0], ["Ga", "4b", 0.5, 0.5, 0.5], ["Ga", "24g", 0.0002, 0.25, 0.25], ["Sb", "16e", 0.375, 0.375, 0.375], ["Sb", "16e", 0.8707, 0.8707, 0.8707]], "relaxed_in": "r²SCAN+rVV10", "starting_structure": "an ordered model of a disordered alloy, made by putting other elements into a structure from the Materials Project or the Crystallography Open Database and relaxing it with the learned potential PET-OMat"}, "ground_state": {"method": "r²SCAN+rVV10", "program": "dft", "energy_above_hull_meV_per_atom": 10, "magnetic_order": "none"}, "notes_on_the_results": {"notes": ["The long polar waves need the crystal's Born charges, which couldn't be had. In r²SCAN the least direct gap is under 0.3 eV, which is too small for us to rely on the response to a field.", "The remaining notes are on the crystal's structure and ground state.", "In r²SCAN+rVV10, a gap as narrow as this crystal's is often half the real one, or less."]}, "run_times": {"this_calculation": ["r²SCAN single point (16 atoms, 5×5×5 k-mesh): 22 s on 4 vCPUs (AMD EPYC).", "r²SCAN DFPT permittivity and Born charges with their ground state (16 atoms, 5×5×5 k-mesh, 7×7×7 k-mesh for the density and further k-points of its own for the field's response): 2.4 min on 16 vCPUs (AMD EPYC).", "The learned potential PET-OMAD, relaxation, and quasi-harmonic phonons in supercells (16-atom unit cell): 54 s on 4 vCPUs (Intel Xeon).", "r²SCAN+rVV10 single point, 7 runs (16 atoms, 5×5×5 k-mesh): 16 to 29 s each on 4 vCPUs (AMD EPYC), summing to 2.5 min.", "r²SCAN+rVV10 single point with band energies, 7 runs (16 atoms, 4×4×4 k-mesh, bands at 20 k-points): 8 to 14 s each on 16 vCPUs (AMD EPYC), summing to 85 s.", "The learned potential PET-MAD, relaxation, and quasi-harmonic phonons in supercells (16-atom unit cell): 89 s on 4 vCPUs (Intel Xeon).", "Together these used 82 vCPU-minutes."]}}